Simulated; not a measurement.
{"formula": "Fe(SeO3)2", "space_group": "P2_1/c", "property": "Bader charges", "method": {"name": "r²SCAN+U (U = 2.5 eV on Fe), with Bader's analysis of the density", "program": "our DFT code", "known_error": "In our tests on over 100 crystals, our DFT code's and VASP's mean charges of an element differed by 0.01 e in the median, and by about 0.3 e at most, in perchlorates, where our DFT code's match a calculation with all the electrons."}, "notes": ["Sites are numbered by element in the order of the structure's list, and are given only where an element's atoms differ by 0.05 e or more.", "A Bader charge is not an oxidation state: in a salt it's usually smaller, and in an alloy it also counts how the atoms share the space.", "Our own script averages the atoms' charges, and gives any maximum of the density on a bond between two like atoms of a non-metal or metalloid to those atoms.", "The remaining notes are on the crystal's structure and ground state.", "In our tests on oxides, the gap in r²SCAN with a U missed measured ones by 0.5 eV on average, and was about as often too wide as too narrow.", "r²SCAN+U can choose the wrong magnetic order, or give one to a crystal that really has none."], "structure": {"cell": {"a": 5.129, "b": 6.736, "c": 9.28, "beta": 123.83}, "sites": [["Fe", "2a", 0, 0, 0], ["Se", "4e", 0.3167, 0.1722, 0.8079], ["O", "4e", 0.2083, 0.0903, 0.249], ["O", "4e", 0.2821, 0.7156, 0.5789], ["O", "4e", 0.2879, 0.1639, 0.9853]], "relaxed_in": "r²SCAN+U (U = 2.5 eV on Fe)", "starting_structure": "a guess, made by putting other elements into another crystal's structure, and relaxing or resizing it with learned potentials"}, "values": {"mean_charges_e": {"Fe": 2.02, "Se": 2.12, "O": -1.04}, "charges_of_unlike_sites_e": {"O1": -1.08, "O2": -1.0, "O3": -1.05}, "mean_basin_volumes_Å3": {"Fe": 6.9, "Se": 15.9, "O": 15.5}}, "ground_state": {"method": "r²SCAN+U", "program": "our DFT code", "energy_above_hull_meV_per_atom": 85, "magnetic_order": "ferromagnetic"}, "notes_on_the_results": {"notes": ["The remaining notes are on the crystal's structure and ground state.", "The gap depends on the magnetic order: on the k-points of the final runs in r²SCAN+U, an order with opposed spins at +3.5 meV per Fe has a gap about 0.4 eV wider than the given order's."]}, "run_times": {"this_property": ["Our DFT code, r²SCAN+U single point with Bader charges (18 atoms, 192 k-points, spin-polarised): 49 s on 16 vCPUs (AMD EPYC)."]}}